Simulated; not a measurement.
{"formula": "Sr3Ag4Ge4", "space_group": "Immm", "property": "electric field gradients and quadrupole couplings", "method": {"name": "r²SCAN", "program": "dft", "known_error": "In our tests on 74 crystals, 83 quadrupole couplings of various elements lay typically 10% from the measured ones, and within 25% four times in five, though small ones can be far off."}, "notes": ["The gradients are for atoms at rest. Vzz is the tensor's principal value of largest size. A coupling is the size of eQVzz/h, for the isotope's tabulated quadrupole moment Q (Stone, IAEA, INDC(NDS)-0833, 2021). A site's number counts its element's sites in the structure's order."], "caution": "Some of these results are doubtful; see the notes after them.", "structure": {"cell": {"a": 4.459, "b": 4.496, "c": 26.175}, "sites": [["Sr", "2a", 0, 0, 0], ["Sr", "4j", 0.5, 0, 0.3505], ["Ag", "4i", 0, 0, 0.2505], ["Ag", "4j", 0.5, 0, 0.096], ["Ge", "4i", 0, 0, 0.4532], ["Ge", "4j", 0.5, 0, 0.1946]], "relaxed_in": "r²SCAN", "starting_structure": "a calculated one from the Open Quantum Materials Database"}, "values": {"sites": {"Sr1": {"Vzz_1e21_V_per_m2": 1.78, "asymmetry": 0.83, "isotope": "87Sr", "quadrupole_coupling_size_MHz": 13.2, "highest_NQR_line_MHz": 2.07}, "Sr2": {"Vzz_1e21_V_per_m2": -0.99, "asymmetry": 0.09, "isotope": "87Sr", "quadrupole_coupling_size_MHz": 7.29, "highest_NQR_line_MHz": 1.21}, "Ag1": {"Vzz_1e21_V_per_m2": 0.73, "asymmetry": 0.1}, "Ag2": {"Vzz_1e21_V_per_m2": 15.2, "asymmetry": 0.03}, "Ge1": {"Vzz_1e21_V_per_m2": 2.42, "asymmetry": 0.95, "Vzz_axis": "along c (towards a neighbouring Ge)", "isotope": "73Ge", "quadrupole_coupling_size_MHz": 11.5, "highest_NQR_line_MHz": 1.76}, "Ge2": {"Vzz_1e21_V_per_m2": 1.05, "asymmetry": 0.2, "Vzz_axis": "along c (towards a neighbouring Ag)", "isotope": "73Ge", "quadrupole_coupling_size_MHz": 4.96, "highest_NQR_line_MHz": 0.823}}}, "ground_state": {"method": "r²SCAN", "program": "dft", "energy_above_hull_meV_per_atom": 49, "magnetic_order": "none"}, "notes_on_the_results": {"notes": ["At Ge2, a coarser mesh of k-points changes the gradient by 18%.", "By Löwdin's projections, Ge1's p orbital along the axis of Vzz holds 0.93 electrons, and the two across it 1.11 each on average; Ge2's p orbital along the axis of Vzz holds 1.09 electrons, and the two across it 1.12 each on average. These counts move charge from anions to cations, so they compare only between sites with like neighbours, and to about 0.03 electron. In our tests an imbalance of under 0.2 electron followed the gradient poorly.", "At Sr1, Sr2, Ag1 and Ag2, a coarser mesh of k-points may change the gradient by up to a quarter, or by 0.04 × 10²¹ V/m² where it is small.", "Where the asymmetry is near 1, Vzz's sign and axis say little."]}, "run_times": {"this_property": ["r²SCAN single point with electric field gradients, 2 runs (11 atoms): 14 s (432 k-points) and 15 s (768 k-points) on 16 vCPUs (AMD EPYC).", "r²SCAN single point (11 atoms, 432 k-points): 20 s on 16 vCPUs (AMD EPYC).", "Together these used 13 vCPU-minutes."]}}